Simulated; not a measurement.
{"formula": "MgIr2Al2", "space_group": "P4/mbm", "property": "plasma frequency and Fermi velocity", "method": {"name": "r²SCAN", "program": "The DFT code and BoltzTraP2 26.3.1", "known_error": "In our tests on 28 metals, its plasma frequencies missed the measured ones by 13% in the median and were mostly too high, most of all in the magnets Fe and FeSn, at 1.7 and 2.6 times the measured."}, "notes": ["BoltzTraP2 interpolated the bands from 150 irreducible k-points. The sums over the Fermi surface are at 300 K, without spin–orbit coupling. The plasma frequency is Drude's, unscreened. All electrons are taken to have one mean free path λ, which isn't calculated. Correlations that make electrons heavier are left out."], "caution": "The crystal's structure or ground state is in some doubt; see the notes after the results.", "values": {"plasma_frequency_eV": 5.19, "rms_fermi_velocity_1e5_m_per_s": 7.97, "resistivity_times_mean_free_path_1e-16_ohm_m2": 15.2, "lowest_plasma_frequency_eV": 4.72, "highest_plasma_frequency_eV": 5.41, "resistivity_times_mean_free_path_along_best_axis_1e-16_ohm_m2": 15.1, "resistivity_times_mean_free_path_along_worst_axis_1e-16_ohm_m2": 15.5}, "structure": {"cell": {"a": 7.208, "c": 2.907}, "sites": [["Mg", "2a", 0, 0, 0], ["Ir", "4g", 0.1522, 0.6522, 0], ["Al", "4h", 0.3565, 0.8565, 0.5]], "relaxed_in": "r²SCAN", "starting_structure": "a calculated one from the Alexandria database"}, "ground_state": {"method": "r²SCAN", "program": "dft", "energy_above_hull_meV_per_atom": 50, "magnetic_order": "none"}, "notes_on_the_results": {"notes": ["The plasma frequency is 5.41 eV in the ab plane and 4.72 along c, with a root mean square of 5.19. On their own k-mesh, these sums have 0.24 states per eV and atom at the Fermi level.", "The resistivity times λ is 15.1 × 10⁻¹⁶ Ω m² in the ab plane and 15.5 along c, with a harmonic mean of 15.2.", "The remaining notes are on the crystal's structure and ground state.", "Another structure of this formula, one from Alexandria in space group P4/mbm too but with its atoms arranged differently, lies 12 meV per atom below the crystal."]}, "run_times": {"this_property": ["r²SCAN single point with band energies (10 atoms, 288 k-points, bands at 66 k-points): 16 s on 4 vCPUs (Intel Xeon).", "r²SCAN single point with band energies, 2 runs (10 atoms, 288 k-points): 16 s (bands at 320 k-points) and 20 s (bands at 150 k-points) on 16 vCPUs (Intel Xeon).", "BoltzTraP2, band interpolation and Boltzmann transport, 2 runs (10 atoms, 6 bands): 9 s (66 irreducible k-points) and 11 s (150 irreducible k-points) on 4 vCPUs (AMD EPYC).", "Together these used 12 vCPU-minutes."]}}